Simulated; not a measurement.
{"formula": "YPdAl11", "space_group": "C2/m", "property": "optical response and colour of a metal", "method": {"name": "r²SCAN", "program": "dft", "known_error": "In our tests on 21 metals, its reflectance near 633 nm missed the measured one by 4 percentage points in the median, but by 19 to 28 in copper, TiN and AuAl₂, and in an earlier test by 38 in VN."}, "notes": ["The spectrum is that of independent particles, without local fields or spin–orbit coupling. The free electrons' damping isn't calculated, but taken as 0.1 eV. The transitions between bands are smeared by 0.1 eV, and their lifetimes, which would smooth peaks and dips, are left out.", "A reflectance is a flat surface's at normal incidence, and the colour is that of its mirror reflection in daylight. They and ε are means over polarisations. The film is free-standing and has that mean ε, and the sunlight is AM1.5G. The sphere is far smaller than the wavelength, and a value for a range is a mean over photon energy.", "The lowest plasmon is taken as the first energy at which ε₁ rises through zero with an ε₂ under 2, or under 5 if that zero is sharp. The strongest peak of energy loss can lie far higher. Over 8 eV ε₁ often grazes zero, so the plasmon can be many eV wide, and another zero could have counted. Its energy hasn't been tested against measurement."], "structure": {"cell": {"a": 5.176, "b": 12.646, "c": 7.153, "beta": 109.85}, "sites": [["Y", "2a", 0, 0, 0], ["Pd", "2d", 0, 0.5, 0.5], ["Al", "2c", 0, 0, 0.5], ["Al", "4e", 0.25, 0.25, 0], ["Al", "8j", 0.1082, 0.3914, 0.2227], ["Al", "8j", 0.1722, 0.177, 0.3548]], "relaxed_in": "r²SCAN", "starting_structure": "a calculated one from the Alexandria database"}, "values": {"unscreened_plasma_energy_of_free_electrons_eV": 6.01, "least_unscreened_plasma_energy_over_polarisations_eV": 4.87, "polarisation_of_plasmon_and_onset": "in the direction in which the crystal conducts best", "lowest_plasmon_eV": 15.54, "interband_onset_eV": null, "reflectance_percent": {"450 nm": 76, "550 nm": 76, "633 nm": 78, "650 nm": 78}, "permittivity_at_633_nm": {"ε1": -27, "ε2": 29}, "interband_ε2": {"0.5 eV": 184, "0.75 eV": 116, "1 eV": 77, "1.25 eV": 60, "1.5 eV": 42, "2 eV": 28, "3 eV": 14, "5 eV": 4.3}, "plasmonic_quality_−ε1/ε2_at_633_nm": 0.92, "colour_CIELAB": {"L*": 90, "a*": 1, "b*": 0, "C*": 1}, "sunlight_absorbed_by_an_opaque_piece_percent": 20, "daylight_through_a_10_nm_film_percent": 12, "width_of_hyperbolic_range_eV": 0.0, "absorption_of_a_small_sphere_in_water_um2_per_um3": {"400 to 700 nm": 7.4, "700 to 1350 nm": 1.8}, "mean_interband_ε2_from_800_to_2500_nm": 88}, "ground_state": {"method": "r²SCAN", "program": "dft", "energy_above_hull_meV_per_atom": 80, "magnetic_order": "none"}, "notes_on_the_results": {"notes": ["The free electrons' plasma energy is 6.01 eV (7.1 at 36° from c, 5.9 at 16° from a and 4.9 along b). The plasmon is given for light polarised in the direction in which the crystal conducts best. With the transitions between bands, the lowest plasmon lies at 15.54 eV, where that polarisation's ε₁ rises through zero and ε₂, with the free electrons' part, is 0.21.", "For light polarised in the direction in which the crystal conducts best, the ε₂ of the transitions between bands is already over 1 at 0.3 eV, the lowest energy that is looked at, so no onset is given. A clear window, in which it stays under 1 just above the plasmon, is looked for only where the plasmon lies under 5 eV.", "At 633 nm, depending on the polarisation, the reflectance runs from 74 to 82%, a contrast of 8 points.", "The absorption of a small sphere of it in water has no strong, clear peak between 0.5 and 5 eV, but rises to 67 μm² per μm³ by 5 eV. The sphere's plasmon needs ε₁ near −3.5 and a small ε₂."]}, "run_times": {"this_property": ["r²SCAN single point with independent-particle optics (13 atoms, 324 k-points, 110 bands, k·p interpolation between the k-points): 29 s on 16 vCPUs (AMD EPYC)."]}}